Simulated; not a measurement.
{"formula": "Mg2Pd3Ag", "space_group": "Cmmm", "property": "relaxed structure and formation energy", "method": {"name": "r²SCAN", "program": "dft", "known_error": "On alloys and other crystals with few anions or none in our tests, it missed measured formation enthalpies by 0.05 eV per atom and volumes by 1.5% on average. Its competing phases and elements may have used one too. Put on one zero, their energies agreed within 0.13 meV per atom in nine of ten, but about one magnetic run in fifty ended in another state."}, "notes": ["The hull is built from a list of measured and predicted phases of these elements, in the same method. Most of those were relaxed by a learned potential and then loosely by DFT, which in a few left the potential's cell as it was.", "In our tests the cohesive energies of 22 transition metals missed by 0.4 eV per atom on average, and a compound carries its elements' errors in proportion.", "The states at the Fermi level are averaged over about 0.1 eV.", "A label such as Pd1 counts that element's sites, in the structure's order.", "The formation energy is relative to hcp Mg, fcc Pd (ferromagnetic in r²SCAN, unlike the real metal; the moments lower that metal by about 10 meV per Pd atom) and fcc Ag."], "caution": "Some of these results are doubtful; see the notes after them.", "values": {"formation_energy_eV_per_atom": -0.543, "energy_above_hull_meV_per_atom": 0, "cohesive_energy_eV_per_atom": 3.64, "band_gap_eV": 0.0, "states_at_fermi_level_per_eV_per_atom": 0.24, "unenhanced_sommerfeld_coefficient_mJ_per_K2_per_mol_of_atoms": 0.56, "density_g_per_cm3": 8.36, "volume_Å3_per_atom": 15.76, "magnetic_order": "none", "dimensions_of_bonding": 3, "is_polar": false, "nearest_neighbours_Å": {"Mg–Pd": 2.7, "Pd–Ag": 2.76}, "neighbours": {"Mg": "8 Pd (2 at 2.70 and 6 at 2.76 Å), 2 Ag at 2.94 Å and 2 Mg at 3.08 Å", "Pd1": "4 Mg at 2.70 Å, 4 Ag at 2.76 Å and 4 Pd at 3.03 Å [cuboctahedron]", "Pd2": "6 Mg at 2.76 Å, 2 Ag at 2.80 Å and 4 Pd (2 at 2.91 and 2 at 3.03 Å) [cuboctahedron]", "Ag": "8 Pd (4 at 2.76 and 4 at 2.80 Å) and 4 Mg at 2.94 Å [cuboctahedron]"}, "shortest_distances_of_other_pairs_Å": {"Ag–Ag": 3.54}, "lowest_mixture_of_other_formulas": [{"formula": "Mg2Pd3", "space_group": "C2/m", "share_of_atoms": 0.833, "formation_energy_eV_per_atom": -0.652, "structure_is_by_analogy": true}, {"formula": "Ag", "share_of_atoms": 0.167}], "energy_above_that_mixture_meV_per_atom": 0}, "structure": {"cell": {"a": 4.228, "b": 12.649, "c": 3.536}, "sites": [["Mg", "4i", 0, 0.3384, 0], ["Pd", "2c", 0.5, 0, 0.5], ["Pd", "4j", 0, 0.1712, 0.5], ["Ag", "2a", 0, 0, 0]], "relaxed_in": "r²SCAN", "before_relaxation": {"source": "a calculated one from the Alexandria database", "space_group": "Cmmm", "cell": {"a": 4.255, "b": 12.707, "c": 3.606}, "sites": [["Mg", "4i", 0, 0.339, 0], ["Pd", "2c", 0.5, 0, 0.5], ["Pd", "4j", 0, 0.1719, 0.5], ["Ag", "2a", 0, 0, 0]]}}, "notes_on_the_results": {"notes": ["DFT reaches this structure both by itself and after a learned potential has taken the relaxation's first steps. No distortion of lower symmetry was looked for, except any that an order of spins or orbitals brings, so the crystal may be unstable against one.", "Another structure of this formula, one built by analogy with a form of Mg₂Pd₃In, in space group P-3m1, lies 1 meV per atom above the crystal, which counts as a tie, and has nearly the same volume.", "The relaxed crystal is itself among the listed phases, one from Alexandria.", "No lower state came from starting with parallel spins."]}, "run_times": {"relaxation_and_ground_state": ["The learned potential PET-MAD, first guess at the structure, which DFT may not use (6 atoms): 12 s on 4 vCPUs (Intel Xeon).", "r²SCAN single point, 6 runs (6 atoms): from 7 s (96 k-points, spin-polarised) to 12 s (972 k-points) on 4 vCPUs (AMD EPYC), summing to 56 s.", "r²SCAN relaxation, 2 runs (6 atoms): 12 s (200 k-points, 4 steps) and 13 s (384 k-points, 6 steps) on 4 vCPUs (AMD EPYC).", "r²SCAN relaxation (6 atoms, 972 k-points, 5 steps): 13 s on 16 vCPUs (AMD EPYC).", "r²SCAN single point with band energies (6 atoms, 480 k-points, bands at 364 k-points): 10 s on 16 vCPUs (AMD EPYC).", "Together these used 12 vCPU-minutes."]}}